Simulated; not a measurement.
{"formula": "Ti4Nb4Ru", "space_group": "Fmmm", "property": "plasma frequency and Fermi velocity", "method": {"name": "r²SCAN", "program": "The DFT code and BoltzTraP2 26.3.1", "known_error": "In our tests on 28 metals, its plasma frequencies missed the measured ones by 13% in the median and were mostly too high, most of all in the magnets Fe and FeSn, at 1.7 and 2.6 times the measured."}, "notes": ["BoltzTraP2 interpolated the bands from 4677 irreducible k-points. The sums over the Fermi surface are at 300 K, without spin–orbit coupling. The plasma frequency is Drude's, unscreened. All electrons are taken to have one mean free path λ, which isn't calculated. Correlations that make electrons heavier are left out."], "structure": {"cell": {"a": 4.437, "b": 9.833, "c": 13.946}, "sites": [["Ti", "8h", 0, 0.3482, 0], ["Ti", "8i", 0, 0, 0.3245], ["Nb", "16m", 0, 0.169, 0.1602], ["Ru", "4a", 0, 0, 0]], "relaxed_in": "r²SCAN", "starting_structure": "a calculated one from the Alexandria database"}, "values": {"plasma_frequency_eV": 3.39, "rms_fermi_velocity_1e5_m_per_s": 2.5, "resistivity_times_mean_free_path_1e-16_ohm_m2": 11.8, "lowest_plasma_frequency_eV": 3.27, "highest_plasma_frequency_eV": 3.48, "resistivity_times_mean_free_path_along_best_axis_1e-16_ohm_m2": 11.2, "resistivity_times_mean_free_path_along_worst_axis_1e-16_ohm_m2": 12.9}, "ground_state": {"method": "r²SCAN", "program": "dft", "energy_above_hull_meV_per_atom": 51, "magnetic_order": "none"}, "notes_on_the_results": {"notes": ["The plasma frequency is 3.48 eV along a, 3.44 along c and 3.27 along b, with a root mean square of 3.39. On their own k-mesh, these sums have 1.19 states per eV and atom at the Fermi level.", "The resistivity times λ is 11.2 × 10⁻¹⁶ Ω m² along a, 11.5 along c and 12.9 along b, with a harmonic mean of 11.8."]}, "run_times": {"this_property": ["r²SCAN single point with band energies, 13 runs (9 atoms, 324 k-points): from 11 s (bands at 121 k-points) to 27 s (bands at 1,169 k-points) on 16 vCPUs (AMD EPYC), summing to 4.5 min.", "BoltzTraP2, band interpolation and Boltzmann transport, 4 runs (9 atoms, 8 bands): from 4 s (121 irreducible k-points) to 13 s (1,620 irreducible k-points) on 4 vCPUs (Intel Xeon), summing to 25 s.", "BoltzTraP2, band interpolation and Boltzmann transport (9 atoms, 8 bands, 4,677 irreducible k-points): 92 s on 32 vCPUs (AMD EPYC).", "Together these used 2.1 vCPU-hours."]}}